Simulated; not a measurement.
{"formula": "C14H14BrN", "space_group": "P-1", "property": "effective masses", "method": {"name": "r²SCAN+rVV10 without spin–orbit coupling or phonons, as the bare bands' conductivity masses, averaged over each edge's carriers at 300 K", "program": "The DFT code and BoltzTraP2 26.3.1"}, "notes": ["A carrier's mass is the harmonic mean over directions.", "The distance to the next band is the least at one k-point, among the states within 0.1 eV of the edge.", "Values are capped at 50 mₑ. A heavier mass is only rough, and the interpolation's noise can make it far too light.", "Coordinates of k are in the reciprocal axes of the conventional cell.", "The remaining notes are on the crystal's structure and ground state.", "In a crystal of molecules, the gap in r²SCAN+rVV10 was typically 35 to 45% narrower than by G₀W₀ in our tests."], "values": {"electron_mass_mₑ": 3.3, "electron_masses_by_direction_mₑ": {"at 4° from a": 1.7, "at 6° from the normal to the ac plane": 3.7, "normal to the ab plane": 22}, "electron_density_of_states_mass_mₑ": 3.3, "effective_density_of_conduction_states_at_300_K_per_cm3": 1.5e+20, "conduction_bottom_at": "zone-boundary point k = (0, 0, 0.5)", "distance_to_the_next_conduction_band_eV": 0.3, "hole_mass_mₑ": 3.9, "hole_masses_by_direction_mₑ": {"along [1−10]": 1.4, "at 6° from [110]": 30, "at 4° from the normal to the ab plane": "over 50"}, "hole_density_of_states_mass_mₑ": 7.9, "effective_density_of_valence_states_at_300_K_per_cm3": 5.6e+20, "valence_top_at": "near k = (0.24, 0.29, −0.07)", "distance_to_the_next_valence_band_eV": 0.24}, "structure": {"cell": {"a": 7.246, "b": 7.856, "c": 10.295, "alpha": 84.42, "beta": 78.32, "gamma": 78.87}, "sites": [["C", "2i", 0.006, 0.0802, 0.2763], ["C", "2i", 0.1162, 0.7392, 0.5502], ["C", "2i", 0.1609, 0.1462, 0.3307], ["C", "2i", 0.1551, 0.4644, 0.7432], ["C", "2i", 0.1714, 0.783, 0.6763], ["C", "2i", 0.1763, 0.3172, 0.8292], ["C", "2i", 0.1887, 0.6243, 0.7734], ["C", "2i", 0.2318, 0.3262, 0.9492], ["C", "2i", 0.2424, 0.6283, 0.896], ["C", "2i", 0.2646, 0.483, 0.9834], ["C", "2i", 0.2881, 0.6898, 0.4513], ["C", "2i", 0.2934, 0.6083, 0.3261], ["C", "2i", 0.3713, 0.8304, 0.6216], ["C", "2i", 0.4319, 0.7434, 0.4921], ["H", "2i", 0.0147, 0.0458, 0.6734], ["H", "2i", 0.0399, 0.0674, 0.1693], ["H", "2i", 0.1128, 0.454, 0.6495], ["H", "2i", 0.1499, 0.1954, 0.802], ["H", "2i", 0.1935, 0.688, 0.2683], ["H", "2i", 0.225, 0.2429, 0.2605], ["H", "2i", 0.25, 0.2125, 0.017], ["H", "2i", 0.2775, 0.0424, 0.3505], ["H", "2i", 0.2478, 0.4822, 0.3488], ["H", "2i", 0.3072, 0.4929, 0.0768], ["H", "2i", 0.361, 0.9719, 0.6048], ["H", "2i", 0.4366, 0.5911, 0.265], ["H", "2i", 0.4729, 0.7869, 0.688], ["H", "2i", 0.4228, 0.2686, 0.5639], ["N", "2i", 0.0621, 0.2285, 0.4555], ["Br", "2i", 0.2895, 0.8385, 0.9525]], "relaxed_in": "r²SCAN+rVV10", "starting_structure": "a measured one from the Crystallography Open Database"}, "ground_state": {"method": "r²SCAN+rVV10", "program": "dft", "energy_above_hull_meV_per_atom": 226, "magnetic_order": "none"}, "notes_on_the_results": {"notes": ["Holes, whose edge lies at a point near k = (0.24, 0.29, −0.07): 1.38 mₑ along [1−10], 30.5 at 6° from [110] and 70 at 4° from the normal to the ab plane, with a harmonic mean of 3.89. Their density-of-states mass, with all bands and valleys, is 7.95 mₑ. At the edge's own wavevector, the next band lies 0.44 eV lower. Among the states within 0.1 eV of the edge, that vertical distance falls to about 0.24 eV.", "The remaining notes are on the crystal's structure and ground state.", "Its volume ends 6% smaller than in the measured structure from which it began. The calculation leaves out thermal and zero-point expansion."], "on_the_method": {"known_error": "We have no test on crystals of molecules or on bands as narrow as its electrons' and holes', whose masses depend strongly on the functional, and whose real carriers often hop as small polarons."}}, "run_times": {"this_property": ["r²SCAN+rVV10 single point with band energies, 6 runs (60 atoms, 18 k-points): from 6 s (bands at 1 k-point) to 43 s (bands at 320 k-points) on 16 vCPUs (AMD EPYC), summing to 2.5 min.", "BoltzTraP2, band interpolation and Boltzmann transport (60 atoms, 5 bands, 563 irreducible k-points): 5 s on 4 vCPUs (Intel Xeon).", "Together these used 40 vCPU-minutes."]}}